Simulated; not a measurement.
{"formula": "TiTa4S10", "space_group": "R3m", "property": "electric field gradients and quadrupole couplings", "method": {"name": "r²SCAN+rVV10", "program": "dft", "known_error": "In our tests on 74 crystals, none a known magnet or with a U, 83 quadrupole couplings lay typically 10% from the measured ones, but small ones can be far off, and in four salts with nearly degenerate d orbitals Fe's Mössbauer splittings were mostly 1.6 to 3 times too large."}, "notes": ["The gradients are for atoms at rest. Vzz is the tensor's principal value of largest size. A coupling is the size of eQVzz/h, for the isotope's tabulated quadrupole moment Q (Stone, IAEA, INDC(NDS)-0833, 2021). A site's number counts its element's sites in the structure's order.", "Spin–orbit coupling is left out, which can move the gradients at and beside Ta. In our tests it moved some heavy elements' by next to nothing, and Bi's in Bi₂Se₃ by over half.", "The gradients are those of the magnetic state, whose order, uneven filling of the orbitals or slight distortion can give a site a gradient or an asymmetry that the structure's symmetry forbids. Where it makes a site's atoms differ, the largest is given. An NQR line leaves out the hyperfine field of that order, which would split it.", "The remaining notes are on the crystal's structure and ground state.", "The magnetic orders were compared without spin–orbit coupling, which is strong on Ta, and can change which is lowest."], "caution": "The crystal's structure or ground state is in some doubt; see the notes after the results.", "values": {"sites": {"Ti": {"Vzz_1e21_V_per_m2": -5.36, "asymmetry": 0.0, "Vzz_axis": "along c", "isotope": "49Ti", "quadrupole_coupling_size_MHz": 32.0, "highest_NQR_line_MHz": 6.85}, "Ta1": {"Vzz_1e21_V_per_m2": -16.2, "asymmetry": 0.0, "isotope": "181Ta", "quadrupole_coupling_size_MHz": 1244, "highest_NQR_line_MHz": 267}, "Ta2": {"Vzz_1e21_V_per_m2": -16.3, "asymmetry": 0.0, "isotope": "181Ta", "quadrupole_coupling_size_MHz": 1247, "highest_NQR_line_MHz": 267}, "Ta3": {"Vzz_1e21_V_per_m2": -16.3, "asymmetry": 0.0, "isotope": "181Ta", "quadrupole_coupling_size_MHz": 1247, "highest_NQR_line_MHz": 267}, "Ta4": {"Vzz_1e21_V_per_m2": -16.2, "asymmetry": 0.0, "isotope": "181Ta", "quadrupole_coupling_size_MHz": 1244, "highest_NQR_line_MHz": 266}, "S1": {"Vzz_1e21_V_per_m2": -3.48, "asymmetry": 0.0, "isotope": "33S", "quadrupole_coupling_size_MHz": 5.84, "highest_NQR_line_MHz": 2.92}, "S2": {"Vzz_1e21_V_per_m2": -3.51, "asymmetry": 0.0, "isotope": "33S", "quadrupole_coupling_size_MHz": 5.88, "highest_NQR_line_MHz": 2.94}, "S3": {"Vzz_1e21_V_per_m2": -3.59, "asymmetry": 0.0, "isotope": "33S", "quadrupole_coupling_size_MHz": 6.02, "highest_NQR_line_MHz": 3.01}, "S4": {"Vzz_1e21_V_per_m2": -3.39, "asymmetry": 0.0, "isotope": "33S", "quadrupole_coupling_size_MHz": 5.69, "highest_NQR_line_MHz": 2.84}, "S5": {"Vzz_1e21_V_per_m2": -3.53, "asymmetry": 0.0, "isotope": "33S", "quadrupole_coupling_size_MHz": 5.93, "highest_NQR_line_MHz": 2.96}, "S6": {"Vzz_1e21_V_per_m2": -3.45, "asymmetry": 0.0, "isotope": "33S", "quadrupole_coupling_size_MHz": 5.79, "highest_NQR_line_MHz": 2.9}, "S7": {"Vzz_1e21_V_per_m2": -3.8, "asymmetry": 0.0, "isotope": "33S", "quadrupole_coupling_size_MHz": 6.38, "highest_NQR_line_MHz": 3.19}, "S8": {"Vzz_1e21_V_per_m2": -3.87, "asymmetry": 0.0, "isotope": "33S", "quadrupole_coupling_size_MHz": 6.49, "highest_NQR_line_MHz": 3.25}, "S9": {"Vzz_1e21_V_per_m2": -3.54, "asymmetry": 0.0, "isotope": "33S", "quadrupole_coupling_size_MHz": 5.94, "highest_NQR_line_MHz": 2.97}, "S10": {"Vzz_1e21_V_per_m2": -3.45, "asymmetry": 0.0, "isotope": "33S", "quadrupole_coupling_size_MHz": 5.79, "highest_NQR_line_MHz": 2.9}}}, "structure": {"cell": {"a": 3.328, "c": 91.934}, "sites": [["Ti", "3a", 0, 0, 0], ["Ta", "3a", 0, 0, 0.2001], ["Ta", "3a", 0, 0, 0.3997], ["Ta", "3a", 0, 0, 0.6004], ["Ta", "3a", 0, 0, 0.7999], ["S", "3a", 0, 0, 0.0495], ["S", "3a", 0, 0, 0.0833], ["S", "3a", 0, 0, 0.2501], ["S", "3a", 0, 0, 0.284], ["S", "3a", 0, 0, 0.4497], ["S", "3a", 0, 0, 0.4835], ["S", "3a", 0, 0, 0.6504], ["S", "3a", 0, 0, 0.683], ["S", "3a", 0, 0, 0.8499], ["S", "3a", 0, 0, 0.8838]], "relaxed_in": "r²SCAN+rVV10", "starting_structure": "a calculated one, made by putting other elements into a structure from the Materials Project or the Crystallography Open Database and relaxing it with the learned potential PET-OMat"}, "ground_state": {"method": "r²SCAN+rVV10", "program": "dft", "energy_above_hull_meV_per_atom": 36, "magnetic_order": "ferromagnetic", "kind_of_order_is_decided_in_this_method": false}, "notes_on_the_results": {"notes": ["At Ta1, Ta2, Ta3, Ta4, S1, S2, S3, S4, S5, S6, S7, S8, S9 and S10, a coarser mesh of k-points may change the gradient by up to a quarter, or by 0.04 × 10²¹ V/m² where it is small.", "The remaining notes are on the crystal's structure and ground state.", "The crystal's relaxation moved far from the starting structure.", "The magnetic order is undecided, since the lowest states are too close to rank with confidence. DFT often gives a metal weak moments that the real one lacks, so this one's may not be real."]}, "run_times": {"this_property": ["r²SCAN+rVV10 single point with electric field gradients, 2 runs (15 atoms, spin-polarised): 89 s (400 k-points) and 2.0 min (722 k-points) on 16 vCPUs (AMD EPYC)."]}}